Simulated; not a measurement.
{"formula": "Fe2Rh", "space_group": "I4/mmm", "property": "orbital make-up of the electronic states", "method": {"name": "r²SCAN, with Löwdin's projections of the states", "program": "our DFT code", "known_error": "In our tests on 61 crystals, our DFT code and VASP agreed within 0.05 eV on a centre and 1 point on a share nine times in ten, but another choice of orbitals often changes a share by 10 to 60% of itself, and typically moves a centre by 0.1 eV, or by 0.3 for an early metal's d and 0.7 for a metal's p."}, "notes": ["Our DFT code projects the states on free atoms' orbitals, made orthogonal by Löwdin's method, and our own script averages over energy, so counts and shares are approximate.", "A shell's centre is the mean energy of the middle 80% of its filled states, over all its element's atoms, and its marks are the means around their 10% and 90% points. Its count includes its share of the bonds, so a formally empty shell has one too.", "Energies are from the Fermi level, and states are counted down to −12 eV. A shell may have gaps between its marks, so its centre is a mean and needn't be a level. Weight in a distant band can pull a mark far out, and the centre too.", "Densities of states are of both spins, and are converged to about 5%, except beside narrow peaks and in dips. Those at the Fermi level are averaged over about 0.1 eV, so beside a steep edge they take in its tail.", "The rest of the states lies in shells that aren't named, such as most elements' outer s, or in no orbital, as between the atoms. Most metals' empty p shells aren't projected on, so their neighbours' counts and shares take in part of that weight.", "The remaining notes are on the crystal's structure and ground state.", "r²SCAN puts the magnetic metals Cr, Fe and Co too low in energy beside many of their compounds, so one that has been made can seem unstable, most of all where that element is among its competing phases.", "r²SCAN can give a metal moments that are too large, or that the real one lacks, and can choose the wrong order."], "caution": "The crystal's structure or ground state is in some doubt; see the notes after the results.", "values": {"filled_shells": {"Fe 3d": {"electrons_per_atom": 6.6, "centre_eV": -3.21, "lower_mark_eV": -5.2, "upper_mark_eV": -1.2}, "Rh 4d": {"electrons_per_atom": 8.4, "centre_eV": -3.14, "lower_mark_eV": -5.3, "upper_mark_eV": -1.3}}, "states_at_the_fermi_level_per_eV_per_atom": 0.5, "mean_states_per_eV_per_atom_in_ranges_from_the_fermi_level": {"−1.5 to 0 eV": 0.83, "−0.3 to 0 eV": 0.37, "0 to 0.3 eV": 0.55, "0 to 1.5 eV": 0.86}, "shares_at_the_fermi_level_percent": {"Fe 3d": 71, "Rh 4d": 14, "the rest": 15}, "states_at_the_fermi_level_per_eV_per_atom_of_its_element": {"Fe 3d": 0.54, "Rh 4d": 0.21}}, "structure": {"cell": {"a": 2.925, "c": 9.016}, "sites": [["Fe", "4e", 0, 0, 0.3296], ["Rh", "2a", 0, 0, 0]], "relaxed_in": "r²SCAN", "starting_structure": "a calculated one from the Open Quantum Materials Database"}, "ground_state": {"method": "r²SCAN", "program": "our DFT code", "energy_above_hull_meV_per_atom": 3, "magnetic_order": "ferromagnetic"}, "notes_on_the_results": {"notes": ["Within 1.5 eV of the Fermi level the density of states, per eV and atom and averaged over about 0.1 eV, is highest (1.59) at the lower end of that range. Within 1.5 eV of the Fermi level it is lowest (0.30) at −0.30 eV.", "The remaining notes are on the crystal's structure and ground state.", "The ground state leaves out spin–orbit coupling, which is strong on Rh, and can change or remove the moments, and with them the order and any gap."]}, "run_times": {"this_property": ["Our DFT code, r²SCAN single point with density of states (3 atoms, 13×13×13 k-mesh, 24×24×24 k-mesh for the density of states, spin-polarised): 19 s on 16 vCPUs (AMD EPYC)."]}}